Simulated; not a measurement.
{"formula": "MgTi5Rh6", "space_group": "Immm", "property": "Bader charges", "method": {"name": "r²SCAN, with Bader's analysis of the density", "program": "our DFT code", "known_error": "In our tests on over 100 crystals, our DFT code's and VASP's mean charges of an element differed by 0.01 e in the median, and by about 0.3 e at most, in perchlorates, where our DFT code's match a calculation with all the electrons."}, "notes": ["Sites are numbered by element in the order of the structure's list, and are given only where an element's atoms differ by 0.05 e or more.", "A Bader charge is not an oxidation state: in a salt it's usually smaller, and in an alloy it also counts how the atoms share the space.", "Our own script averages the atoms' charges, and gives any maximum of the density on a bond between two like atoms of a non-metal or metalloid to those atoms.", "Electrons between the atoms, as in an electride, count as an atom's unless the density has a maximum there."], "structure": {"cell": {"a": 4.417, "b": 6.024, "c": 13.289}, "sites": [["Mg", "2a", 0, 0, 0], ["Ti", "2d", 0.5, 0, 0.5], ["Ti", "4i", 0, 0, 0.3357], ["Ti", "4j", 0.5, 0, 0.1643], ["Rh", "4h", 0, 0.2433, 0.5], ["Rh", "8l", 0, 0.2528, 0.1715]], "relaxed_in": "r²SCAN", "starting_structure": "a calculated one from the Alexandria database"}, "values": {"mean_charges_e": {"Mg": 1.59, "Ti": 1.48, "Rh": -1.49}, "charges_of_unlike_sites_e": {"Rh1": -1.57, "Rh2": -1.45}, "mean_basin_volumes_Å3": {"Mg": 5.1, "Ti": 9.5, "Rh": 20.7}}, "ground_state": {"method": "r²SCAN", "program": "our DFT code", "energy_above_hull_meV_per_atom": 28, "magnetic_order": "none"}, "run_times": {"this_property": ["Our DFT code, r²SCAN single point with Bader charges (12 atoms, 480 k-points): 47 s on 4 vCPUs (AMD EPYC)."]}}